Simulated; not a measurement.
{"formula": "RuRh5B4", "space_group": "C2/m", "property": "plasma frequency and Fermi velocity", "method": {"name": "r²SCAN", "program": "The DFT code and BoltzTraP2 26.3.1", "known_error": "In our tests on 28 metals, its plasma frequencies missed the measured ones by 13% in the median and were mostly too high, most of all in the magnets Fe and FeSn, at 1.7 and 2.6 times the measured."}, "notes": ["BoltzTraP2 interpolated the bands from 1530 irreducible k-points. The sums over the Fermi surface are at 300 K, without spin–orbit coupling. The plasma frequency is Drude's, unscreened. All electrons are taken to have one mean free path λ, which isn't calculated. Correlations that make electrons heavier are left out."], "values": {"plasma_frequency_eV": 4.64, "rms_fermi_velocity_1e5_m_per_s": 4.0, "resistivity_times_mean_free_path_1e-16_ohm_m2": 10.2, "lowest_plasma_frequency_eV": 3.86, "highest_plasma_frequency_eV": 5.7, "resistivity_times_mean_free_path_along_best_axis_1e-16_ohm_m2": 6.8, "resistivity_times_mean_free_path_along_worst_axis_1e-16_ohm_m2": 15.4}, "structure": {"cell": {"a": 13.998, "b": 2.877, "c": 5.616, "beta": 101.08}, "sites": [["Ru", "2a", 0, 0, 0], ["Rh", "2c", 0, 0, 0.5], ["Rh", "4i", 0.325, 0, 0.4195], ["Rh", "4i", 0.3253, 0, 0.9166], ["B", "4i", 0.1309, 0, 0.8118], ["B", "4i", 0.4361, 0, 0.7199]], "relaxed_in": "r²SCAN", "starting_structure": "a calculated one from the Alexandria database"}, "ground_state": {"method": "r²SCAN", "program": "dft", "energy_above_hull_meV_per_atom": 47, "magnetic_order": "none"}, "notes_on_the_results": {"notes": ["The plasma frequency is 5.70 eV along b, 4.15 at 7° from a and 3.86 at 7° from the normal to the ab plane, with a root mean square of 4.64. On their own k-mesh, these sums have 0.57 states per eV and atom at the Fermi level.", "The resistivity times λ is 6.80 × 10⁻¹⁶ Ω m² along b, 12.3 at 4° from the normal to the bc plane and 15.4 at 4° from c, with a harmonic mean of 10.2."]}, "run_times": {"this_property": ["r²SCAN single point with band energies, 6 runs (10 atoms, 450 k-points): from 10 s (bands at 205 k-points) to 17 s (bands at 765 k-points) on 16 vCPUs (AMD EPYC), summing to 76 s.", "BoltzTraP2, band interpolation and Boltzmann transport, 3 runs (10 atoms, 9 bands): from 5 s (205 irreducible k-points) to 13 s (1,530 irreducible k-points) on 4 vCPUs (AMD EPYC), summing to 24 s.", "Together these used 22 vCPU-minutes."]}}